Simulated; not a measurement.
{"formula": "C7H6Cl4N2O2", "space_group": "Cc", "property": "band gap under pressure", "method": {"name": "r²SCAN+rVV10, from cells of slightly less and more volume with the shape and atoms relaxed, at 0 K", "program": "dft", "known_error": "In our tests of r²SCAN on nine mostly stiff crystals without moments, the gap's dE/d ln V was on average 1.0 eV from the measured one and its dE/dP 7 meV per GPa, though a soft crystal's error per GPa can be many times that."}, "notes": ["Its molecules, chains or layers are only weakly bound to one another, so the modulus, and any slope per GPa, is rough.", "The remaining notes are on the crystal's structure and ground state.", "In a crystal of molecules, the gap in r²SCAN+rVV10 was typically 35 to 45% narrower than by G₀W₀ in our tests."], "caution": "Some of these results are doubtful; see the notes after them.", "values": {"gap_slope_with_pressure_meV_per_GPa": -54.1, "gap_slope_with_log_volume_eV": 0.73, "least_direct_gap_slope_with_log_volume_eV": 0.68, "hydrostatic_bulk_modulus_GPa": 13.5}, "structure": {"cell": {"a": 5.551, "b": 17.193, "c": 11.275, "beta": 92.46}, "sites": [["C", "4a", 0, 0.0972, 0], ["C", "4a", -0.0128, 0.3891, 0.9538], ["C", "4a", 0.0767, 0.3786, 0.0713], ["C", "4a", 0.112, 0.3606, 0.8614], ["C", "4a", 0.2913, 0.3411, 0.0919], ["C", "4a", 0.3317, 0.3205, 0.884], ["C", "4a", 0.3639, 0.3242, 0.4699], ["H", "4a", 0.0665, 0.2196, 0.518], ["H", "4a", 0.0443, 0.3667, 0.7705], ["H", "4a", 0.1122, 0.2423, 0.3207], ["H", "4a", 0.3722, 0.3314, 0.1798], ["H", "4a", 0.3187, 0.0802, 0.4372], ["H", "4a", 0.3965, 0.2923, 0.7135], ["O", "4a", 0.2798, 0.2894, 0.5568], ["O", "4a", 0.3604, 0.3041, 0.3648], ["N", "4a", 0.4126, 0.3138, -0.0011], ["N", "4a", 0.461, 0.2899, 0.7995], ["Cl", "4a", 0.3071, 0.1228, 0.0347], ["Cl", "4a", 0.3788, 0.4512, 0.6228], ["Cl", "4a", 0.4138, 0.0887, 0.688], ["Cl", "4a", 0.4866, 0.4668, 0.3764]], "relaxed_in": "r²SCAN+rVV10", "starting_structure": "a measured one from the Crystallography Open Database"}, "ground_state": {"method": "r²SCAN+rVV10", "program": "dft", "energy_above_hull_meV_per_atom": 207, "band_gap_eV": 2.96, "magnetic_order": "none"}, "notes_on_the_results": {"notes": ["With 2% less and more volume (steps of 0.02 in ln V), and the shape and atoms relaxed, the pressure changes by +0.29 and −0.25 GPa, which is a bulk modulus of 13.5 GPa. Each 1% of volume changes a by 0.40%, b by 0.43% and c by 0.19%, and the angles too.", "The r²SCAN+rVV10 gap changes by −14 meV when squeezed and by +15 meV when stretched, so dE/d ln V is 0.73 eV and dE/dP is −54.1 meV per GPa.", "The least direct gap changes by −12 meV when squeezed and by +15 meV when stretched, so its dE/d ln V is 0.68 eV and its dE/dP is −50.0 meV per GPa.", "A slope of under 1 eV in the volume is within the method's error, so even its sign is unsure."]}, "run_times": {"this_property": ["r²SCAN+rVV10 relaxation in a fixed cell, 9 runs (42 atoms, 96 k-points): from 25 s (1 step) to 2.5 min (8 steps) on 16 vCPUs (Intel Xeon), summing to 16 min.", "r²SCAN+rVV10 single point with band energies, 3 runs (42 atoms, 16 k-points, bands at 56 k-points): 31 to 48 s each on 16 vCPUs (Intel Xeon), summing to 2.1 min.", "Together these used 4.8 vCPU-hours."]}}